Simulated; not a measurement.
{"series": "Sc on Al's site in different crystals", "what_changes": "the host, in order of its band gap", "about": "These values are gathered from the members' own records, and the series may have further members that aren't given here. A pair of members is compared in the methods that have both. The methods disagree on it if two put it in opposite orders, each by more than any stated margin, and it's otherwise too close to tell if one is within that margin. Signs are counted likewise. A percentage is null where the mean size is within the margin. Agreement between methods doesn't show that they're right.", "quantities": [{"quantity": "the donor level, at which it stops being positive, in eV below the conduction-band bottom", "methods_and_checks": ["Each member is one guest atom in a supercell at one k-point, corrected for the cell's size, and usually by a larger cell in r²SCAN, which in narrow gaps has four. With VASP its structures were searched for in PBEsol and relaxed in r²SCAN, with rVV10 where that is named. The hybrids HSE06 and DD-RSH-CAM, in our DFT code, start mainly from those and from each other's, and r²SCAN's levels are set against HSE06's band edges, so the three aren't independent. Spin–orbit coupling is left out. Where an element has several sites, members may be on different ones. A value that isn't settled is left out, and the members' own records have further doubts. On 104 measured levels r²SCAN was 14% of the gap off on average, which passed our mark. It missed on 3d metals on a site and in Ge. On 105 measured levels HSE06 was 13% of the gap off on average, which passed our mark. It missed on 3d metals on a site, on interstitials and in Ge. On 98 measured levels DD-RSH-CAM was 16% of the gap off on average, which passed our mark. It missed on 3d metals on a site, on interstitials, in Ge, on single acceptors, on interstitial hydrogen and on 3d metals. The tests of the method as it's run here weren't blind: the calculation, and our rules for which values count, were refined after results on those cases had been seen, though nothing was fitted to them. In earlier blind tests against measurement, all three passed our mark on hydrogen and missed it on single donors, and r²SCAN passed it on 3d metals and missed it on single acceptors. A level in the gap is never negative, so the tally of signs says nothing here."], "members": [{"member": "In3AlAs4 (P-43m)", "note": "None was found in each method."}, {"member": "GaAlSb2 (P-4m2)", "note": "None was found in each method."}, {"member": "Al2SbAs (P-4m2)", "note": "None was found in each method."}, {"member": "Ga7AlAs8 (F-43m)", "note": "None was found in each method."}, {"member": "Al4Sb3As (P-43m)", "note": "None was found in each method."}, {"member": "Ga3AlAs4 (P-43m)", "note": "None was found in each method."}, {"member": "Al8SbAs7 (F-43m)", "note": "None was found in each method."}, {"member": "AlSb (F-43m)", "note": "None was found in each method."}, {"member": "GaAlAs2 (P-4m2)", "note": "None was found in each method."}, {"member": "AlAs (F-43m)", "note": "None was found in each method."}, {"member": "InAl3As4 (P-43m)", "note": "None was found in each method."}, {"member": "Ga3AlP4 (P-43m)", "note": "None was found in each method."}, {"member": "InAlP2 (P-4m2)", "note": "None was found in each method."}, {"member": "AlP (F-43m)", "note": "None was found in each method."}, {"member": "GaAl3P4 (P-43m)", "note": "None was found in each method."}, {"member": "InAl3P4 (P-43m)", "note": "None was found in each method."}, {"member": "YAl3N4 (Cm)", "note": "None is counted, though there may be one, in r²SCAN. It isn't settled in HSE06 and DD-RSH-CAM."}, {"member": "InAl7N8 (Cm)", "note": "It rests on a trapped carrier's orbital in r²SCAN. None was found in HSE06.", "r²SCAN": 4.42, "DD-RSH-CAM": 4.83}, {"member": "Al7BN8 (Cm)", "note": "It is (+2/0) in each method.", "r²SCAN": 4.43, "HSE06": 4.36, "DD-RSH-CAM": 4.58}, {"member": "LaAlO3 (R-3c)", "note": "None was found in r²SCAN. It isn't settled in HSE06 and DD-RSH-CAM. It has no larger supercell."}, {"member": "GaAl7N8 (Cm)", "note": "It rests on a trapped carrier's orbital in r²SCAN. None was found in HSE06.", "r²SCAN": 5.19, "DD-RSH-CAM": 5.76}, {"member": "AlN (P6_3mc)", "note": "It rests on a trapped carrier's orbital in r²SCAN. None was found in HSE06.", "r²SCAN": 5.46, "DD-RSH-CAM": 6.05}, {"member": "Y3Al5O12 (Ia-3d)", "note": "None was found in r²SCAN. It isn't settled in HSE06 and DD-RSH-CAM."}, {"member": "MgAl2O4 (Fd-3m)", "note": "None was found in r²SCAN. It isn't settled in HSE06 and DD-RSH-CAM."}, {"member": "Al2O3 (R-3c)", "note": "None was found in r²SCAN. It isn't settled in HSE06 and DD-RSH-CAM."}, {"member": "AlF3 (R-3c)", "note": "None is counted, though there may be one, in r²SCAN. It isn't settled in HSE06 and DD-RSH-CAM."}], "agreement": {"margin": 0.05, "all methods": {"on_each_member's_sign": {"agree": 4, "disagree": 0}, "on_each_pair's_order": {"agree": 5, "disagree": 0, "too_close_to_tell": 1}}, "DD-RSH-CAM against r²SCAN": {"on_each_member's_sign": {"agree": 4, "disagree": 0}, "on_each_pair's_order": {"agree": 5, "disagree": 0, "too_close_to_tell": 1}, "mean_difference": 0.43, "mean_absolute_difference_as_percent_of_the_mean_size": 8.8, "mean_absolute_difference_in_changes_between_members_as_percent_of_their_mean_size": 38.1}}}, {"quantity": "the acceptor level, at which it turns negative, in eV above the valence-band top", "methods_and_checks": ["Each member is one guest atom in a supercell at one k-point, corrected for the cell's size, and usually by a larger cell in r²SCAN, which in narrow gaps has four. With VASP its structures were searched for in PBEsol and relaxed in r²SCAN, with rVV10 where that is named. The hybrids HSE06 and DD-RSH-CAM, in our DFT code, start mainly from those and from each other's, and r²SCAN's levels are set against HSE06's band edges, so the three aren't independent. Spin–orbit coupling is left out. Where an element has several sites, members may be on different ones. A value that isn't settled is left out, and the members' own records have further doubts. On 104 measured levels r²SCAN was 14% of the gap off on average, which passed our mark. It missed on 3d metals on a site and in Ge. On 105 measured levels HSE06 was 13% of the gap off on average, which passed our mark. It missed on 3d metals on a site, on interstitials and in Ge. On 98 measured levels DD-RSH-CAM was 16% of the gap off on average, which passed our mark. It missed on 3d metals on a site, on interstitials, in Ge, on single acceptors, on interstitial hydrogen and on 3d metals. The tests of the method as it's run here weren't blind: the calculation, and our rules for which values count, were refined after results on those cases had been seen, though nothing was fitted to them. In earlier blind tests against measurement, all three passed our mark on hydrogen and missed it on single donors, and r²SCAN passed it on 3d metals and missed it on single acceptors. A level in the gap is never negative, so the tally of signs says nothing here."], "members": [{"member": "In3AlAs4 (P-43m)", "note": "None was found in each method."}, {"member": "GaAlSb2 (P-4m2)", "note": "None was found in each method."}, {"member": "Al2SbAs (P-4m2)", "note": "None was found in each method."}, {"member": "Ga7AlAs8 (F-43m)", "note": "None was found in each method."}, {"member": "Al4Sb3As (P-43m)", "note": "None was found in each method."}, {"member": "Ga3AlAs4 (P-43m)", "note": "None was found in each method."}, {"member": "Al8SbAs7 (F-43m)", "note": "None was found in each method."}, {"member": "AlSb (F-43m)", "note": "None was found in each method."}, {"member": "GaAlAs2 (P-4m2)", "note": "None was found in each method."}, {"member": "AlAs (F-43m)", "note": "None was found in each method."}, {"member": "InAl3As4 (P-43m)", "note": "None was found in each method."}, {"member": "Ga3AlP4 (P-43m)", "note": "None was found in each method."}, {"member": "InAlP2 (P-4m2)", "note": "None was found in each method."}, {"member": "AlP (F-43m)", "note": "None was found in each method."}, {"member": "GaAl3P4 (P-43m)", "note": "None was found in each method."}, {"member": "InAl3P4 (P-43m)", "note": "None was found in each method."}, {"member": "YAl3N4 (Cm)", "note": "None is counted, though there may be one, in r²SCAN. It isn't settled in HSE06 and DD-RSH-CAM."}, {"member": "InAl7N8 (Cm)", "note": "None was found in each method."}, {"member": "Al7BN8 (Cm)", "r²SCAN": 4.52, "HSE06": 4.43, "DD-RSH-CAM": 5.03}, {"member": "LaAlO3 (R-3c)", "note": "None was found in r²SCAN. It isn't settled in HSE06 and DD-RSH-CAM. It has no larger supercell."}, {"member": "GaAl7N8 (Cm)", "note": "None was found in each method."}, {"member": "AlN (P6_3mc)", "note": "None was found in r²SCAN and HSE06.", "DD-RSH-CAM": 6.37}, {"member": "Y3Al5O12 (Ia-3d)", "note": "None was found in r²SCAN. It isn't settled in HSE06 and DD-RSH-CAM."}, {"member": "MgAl2O4 (Fd-3m)", "note": "None was found in r²SCAN. It isn't settled in HSE06.", "DD-RSH-CAM": 8.86}, {"member": "Al2O3 (R-3c)", "note": "It isn't settled in HSE06.", "r²SCAN": 7.78, "DD-RSH-CAM": 9.01}, {"member": "AlF3 (R-3c)", "note": "It isn't settled in HSE06.", "r²SCAN": 10.18, "DD-RSH-CAM": 13.44}], "agreement": {"margin": 0.05, "all methods": {"on_each_member's_sign": {"agree": 3, "disagree": 0}, "on_each_pair's_order": {"agree": 3, "disagree": 0}}, "r²SCAN against DD-RSH-CAM": {"on_each_member's_sign": {"agree": 3, "disagree": 0}, "on_each_pair's_order": {"agree": 3, "disagree": 0}, "mean_difference": -1.67, "mean_absolute_difference_as_percent_of_the_mean_size": 18.2, "mean_absolute_difference_in_changes_between_members_as_percent_of_their_mean_size": 32.7}}}, {"quantity": "formation energy from the elements at 0 K, with the Fermi level in mid-gap, in eV", "methods_and_checks": ["The guest comes from its element at 0 K, and any atom that it replaces returns to its own, so no compound limits their chemical potentials. The Fermi level is in the middle of HSE06's gap, and each method has its own lowest charge there. The elements have r²SCAN's structures and magnetic orders in each method, but for weak moments and moves worth under 0.05 eV, and any change that r²SCAN found in a larger supercell is added in each. Unless it's noted otherwise, the r²SCAN and rev-vdW-DF2 values are VASP's, shifted by our DFT code's difference from it on single points in r²SCAN. The HSE06 value comes from the same code and supercells as its levels, with no dispersion forces. The rev-vdW-DF2 value comes from single points in VASP on r²SCAN's structures and spins, at each charge within 0.5 eV of the lowest in r²SCAN. HSE06's and rev-vdW-DF2's formation energies haven't been checked against measurements."], "members": [{"member": "In3AlAs4 (P-43m)", "note": "HSE06's value rests on elemental Sc, and a hybrid is poorly suited to a metal with partly filled d bands.", "r²SCAN+rVV10": -0.79, "HSE06": -0.73, "rev-vdW-DF2": -0.47}, {"member": "GaAlSb2 (P-4m2)", "note": "HSE06's value rests on elemental Sc, and a hybrid is poorly suited to a metal with partly filled d bands.", "r²SCAN+rVV10": -0.17, "HSE06": -0.11, "rev-vdW-DF2": 0.07}, {"member": "Al2SbAs (P-4m2)", "note": "HSE06's value rests on elemental Sc, and a hybrid is poorly suited to a metal with partly filled d bands.", "r²SCAN+rVV10": -0.51, "HSE06": -0.45, "rev-vdW-DF2": -0.24}, {"member": "Ga7AlAs8 (F-43m)", "note": "HSE06's value rests on elemental Sc, and a hybrid is poorly suited to a metal with partly filled d bands.", "r²SCAN": -0.3, "HSE06": -0.26, "rev-vdW-DF2": -0.05}, {"member": "Al4Sb3As (P-43m)", "note": "HSE06's value rests on elemental Sc, and a hybrid is poorly suited to a metal with partly filled d bands.", "r²SCAN+rVV10": -0.43, "HSE06": -0.38, "rev-vdW-DF2": -0.16}, {"member": "Ga3AlAs4 (P-43m)", "note": "HSE06's value rests on elemental Sc, and a hybrid is poorly suited to a metal with partly filled d bands.", "r²SCAN": -0.3, "HSE06": -0.27, "rev-vdW-DF2": -0.04}, {"member": "Al8SbAs7 (F-43m)", "note": "HSE06's value rests on elemental Sc, and a hybrid is poorly suited to a metal with partly filled d bands.", "r²SCAN": -0.64, "HSE06": -0.61, "rev-vdW-DF2": -0.34}, {"member": "AlSb (F-43m)", "note": "HSE06's value rests on elemental Sc, and a hybrid is poorly suited to a metal with partly filled d bands.", "r²SCAN+rVV10": -0.28, "HSE06": -0.22, "rev-vdW-DF2": -0.04}, {"member": "GaAlAs2 (P-4m2)", "note": "HSE06's value rests on elemental Sc, and a hybrid is poorly suited to a metal with partly filled d bands.", "r²SCAN": -0.36, "HSE06": -0.32, "rev-vdW-DF2": -0.11}, {"member": "AlAs (F-43m)", "note": "HSE06's value rests on elemental Sc, and a hybrid is poorly suited to a metal with partly filled d bands.", "r²SCAN": -0.47, "HSE06": -0.43, "rev-vdW-DF2": -0.2}, {"member": "InAl3As4 (P-43m)", "note": "HSE06's value rests on elemental Sc, and a hybrid is poorly suited to a metal with partly filled d bands.", "r²SCAN": -0.61, "HSE06": -0.58, "rev-vdW-DF2": -0.32}, {"member": "Ga3AlP4 (P-43m)", "note": "HSE06's value rests on elemental Sc, and a hybrid is poorly suited to a metal with partly filled d bands.", "r²SCAN": -0.08, "HSE06": -0.1, "rev-vdW-DF2": 0.13}, {"member": "InAlP2 (P-4m2)", "note": "HSE06's value rests on elemental Sc, and a hybrid is poorly suited to a metal with partly filled d bands.", "r²SCAN": -0.59, "HSE06": -0.62, "rev-vdW-DF2": -0.35}, {"member": "AlP (F-43m)", "note": "HSE06's value rests on elemental Sc, and a hybrid is poorly suited to a metal with partly filled d bands.", "r²SCAN": -0.31, "HSE06": -0.33, "rev-vdW-DF2": -0.1}, {"member": "GaAl3P4 (P-43m)", "note": "HSE06's value rests on elemental Sc, and a hybrid is poorly suited to a metal with partly filled d bands.", "r²SCAN": -0.21, "HSE06": -0.23, "rev-vdW-DF2": 0.01}, {"member": "InAl3P4 (P-43m)", "note": "HSE06's value rests on elemental Sc, and a hybrid is poorly suited to a metal with partly filled d bands.", "r²SCAN": -0.47, "HSE06": -0.51, "rev-vdW-DF2": -0.23}, {"member": "YAl3N4 (Cm)", "note": "HSE06's value rests on elemental Sc, and a hybrid is poorly suited to a metal with partly filled d bands.", "r²SCAN": -0.96, "HSE06": -1.05, "rev-vdW-DF2": -0.84}, {"member": "InAl7N8 (Cm)", "note": "HSE06's value rests on elemental Sc, and a hybrid is poorly suited to a metal with partly filled d bands.", "r²SCAN": -0.18, "HSE06": -0.28, "rev-vdW-DF2": -0.08}, {"member": "Al7BN8 (Cm)", "note": "HSE06's value rests on elemental Sc, and a hybrid is poorly suited to a metal with partly filled d bands.", "r²SCAN": 0.13, "HSE06": 0.01, "rev-vdW-DF2": 0.17}, {"member": "LaAlO3 (R-3c)", "note": "It has no larger supercell.", "r²SCAN": -0.37, "rev-vdW-DF2": -0.35}, {"member": "GaAl7N8 (Cm)", "note": "HSE06's value rests on elemental Sc, and a hybrid is poorly suited to a metal with partly filled d bands.", "r²SCAN": 0.12, "HSE06": 0.02, "rev-vdW-DF2": 0.2}, {"member": "AlN (P6_3mc)", "note": "HSE06's value rests on elemental Sc, and a hybrid is poorly suited to a metal with partly filled d bands.", "r²SCAN": 0.14, "HSE06": 0.04, "rev-vdW-DF2": 0.2}, {"member": "Y3Al5O12 (Ia-3d)", "r²SCAN": -1.11, "rev-vdW-DF2": -1.03}, {"member": "MgAl2O4 (Fd-3m)", "r²SCAN": -0.57, "rev-vdW-DF2": -0.47}, {"member": "Al2O3 (R-3c)", "r²SCAN": -0.34, "rev-vdW-DF2": -0.22}], "agreement": {"margin": 0.1, "all methods": {"on_each_member's_sign": {"agree": 14, "disagree": 0, "too_close_to_tell": 11}, "on_each_pair's_order": {"agree": 209, "disagree": 0, "too_close_to_tell": 71}}, "HSE06 against rev-vdW-DF2": {"on_each_member's_sign": {"agree": 10, "disagree": 0, "too_close_to_tell": 11}, "on_each_pair's_order": {"agree": 162, "disagree": 0, "too_close_to_tell": 48}, "mean_difference": -0.22, "mean_absolute_difference_as_percent_of_the_mean_size": 106.2, "mean_absolute_difference_in_changes_between_members_as_percent_of_their_mean_size": 15.0}, "r²SCAN against rev-vdW-DF2": {"on_each_member's_sign": {"agree": 14, "disagree": 0, "too_close_to_tell": 6}, "on_each_pair's_order": {"agree": 140, "disagree": 0, "too_close_to_tell": 50}, "mean_difference": -0.173, "mean_absolute_difference_as_percent_of_the_mean_size": 63.6, "mean_absolute_difference_in_changes_between_members_as_percent_of_their_mean_size": 30.3}, "r²SCAN+rVV10 against rev-vdW-DF2": {"on_each_member's_sign": {"agree": 3, "disagree": 0, "too_close_to_tell": 2}, "on_each_pair's_order": {"agree": 9, "disagree": 0, "too_close_to_tell": 1}, "mean_difference": -0.268, "mean_absolute_difference_as_percent_of_the_mean_size": 136.7, "mean_absolute_difference_in_changes_between_members_as_percent_of_their_mean_size": 14.8}}}]}